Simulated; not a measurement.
{"material": "W(110) on MoSi-ended Mo₅Si₃(110) (W₅Si₃ structure)", "family": "metal films on silicides and a germanide", "design": {"metal": "W(110)", "substrate": "Mo5Si3(110):MoSi"}, "interface": "W(110) on MoSi-ended Mo₅Si₃(110) (W₅Si₃ structure)", "metal_structure": "bcc", "model": "A clean film on a clean face, at 0 K. It is strained to a common cell with at least six of its atoms to a layer, and never to a smaller one or a multiple of that, even where the two lattices match, so it usually meets the face at many different sites. The work of adhesion is the work to part them, or twice the metal's surface energy if that is less. The contact angle follows from it by the Young–Dupré equation.", "method": "r²SCAN+rVV10 with PAW at 450 eV, in the DFT code. The learned potential PET-MAD searched for the face's reconstruction and the film's placing, and DFT relaxed the lowest that it found, with the ceramic's lower half held and the film's outer layers rigid. There is no dipole correction. Each material's crystal and surface energy, and an insulator's band edges, were calculated once beforehand, and aren't among this design's timed runs.", "check_against_measurements": {"summary": "No measurement of wetting was found for these crystals, so the values are unchecked. On insulating oxides and halides, the same method's changes were 0.73 J/m² off, against 0.84 for predicting none.", "properties": {}}, "warnings": ["This face's ending names its highest atoms, or an ionic crystal's highest cation, which needn't make up its whole outer plane."], "work_of_adhesion_J_per_m2": 5.0, "work_to_part_J_per_m2": 5.0, "work_to_part_before_sides_relax_J_per_m2": 5.89, "work_to_part_by_PET_MAD_J_per_m2": 4.25, "given_back_as_sides_relax_J_per_m2": {"film": 0.24, "ceramic": 0.65}, "contact_angle_degrees": 74, "metal_surface_energy_J_per_m2": 3.91, "ceramic_surface_energy_mean_of_both_faces_J_per_m2": 2.82, "first_layer_above_highest_ceramic_atom_angstrom": 2.07, "first_layer_to_nearest_ceramic_atom": {"W–Mo": {"least_angstrom": 2.5, "mean_angstrom": 2.71, "film_atoms": 14, "film_atoms_near_the_least": 10, "near_means_within_angstrom": 0.35}, "W–Si": {"least_angstrom": 2.52, "mean_angstrom": 3.13, "film_atoms": 14, "film_atoms_near_the_least": 6, "near_means_within_angstrom": 0.35}}, "in_the_top_angstrom_of_a_cell_of_the_bare_face": "1 Si and 2 Mo", "area_angstrom2": 99.7, "film_principal_strains": [0.0578, -0.047], "angle_as_laid_between_film_shortest_in_plane_bond_and_face_shortest_repeat_degrees": 10.5, "k_mesh": [3, 3, 1], "crystals": ["Mo₅Si₃ is indexed in I4/mcm, with a = 9.626 Å, c = 4.884 Å, as DFT relaxed it. It started from the Crystallography Open Database's entry 1537674, which PET-MAD relaxed first."], "structure_relaxed_by_PET_MAD": {"cell_angstrom": [[3.933, 9.194, 0.0], [-8.88, 4.597, 0.0], [0.0, 0.0, 32.3]], "elements": ["Mo", "Mo", "Mo", "Mo", "Mo", "Mo", "Si", "Si", "Si", "Mo", "Mo", "Mo", "Mo", "Mo", "Mo", "Mo", "Mo", "Mo", "Mo", "Mo", "Mo", "Si", "Si", "Si", "Si", "Si", "Si", "Mo", "Mo", "Mo", "Mo", "Mo", "Mo", "Si", "Si", "Si", "Mo", "Mo", "Mo", "Mo", "Mo", "Mo", "Si", "Si", "Si", "Si", "Si", "Si", "Mo", "Mo", "Mo", "Mo", "Mo", "Mo", "Si", "Si", "Si", "Mo", "Mo", "Mo", "Mo", "Mo", "Mo", "Mo", "Mo", "Mo", "Mo", "Mo", "Mo", "Si", "Si", "Si", "Si", "Si", "Si", "Mo", "Mo", "Mo", "Mo", "Mo", "Mo", "Si", "Si", "Si", "Mo", "Mo", "Mo", "Mo", "Mo", "Mo", "Si", "Si", "Si", "Si", "Si", "Si", "W", "W", "W", "W", "W", "W", "W", "W", "W", "W", "W", "W", "W", "W", "W", "W", "W", "W", "W", "W", "W", "W", "W", "W", "W", "W", "W", "W", "W", "W", "W", "W", "W", "W", "W", "W", "W", "W", "W", "W", "W", "W", "W", "W", "W", "W", "W", "W", "W", "W", "W", "W", "W", "W", "W", "W"], "positions_angstrom": [[-4.306, 6.338, 17.847], [-2.528, 1.371, 17.989], [-6.224, 10.851, 17.934], [-7.039, 5.145, 17.848], [-1.193, 9.812, 17.933], [0.058, 5.511, 17.99], [-6.367, 7.966, 18.008], [-4.986, 3.511, 18.007], [0.735, 8.039, 17.987], [0.13, 2.657, 17.484], [-3.447, 11.646, 17.639], [-1.596, 7.278, 16.948], [-3.972, 9.029, 17.64], [-2.604, 4.229, 17.489], [3.058, 8.801, 16.948], [-6.069, 6.922, 15.653], [-4.432, 2.308, 15.699], [1.112, 6.882, 15.629], [-6.924, 9.18, 15.696], [-5.285, 4.569, 15.652], [0.347, 9.201, 15.63], [-3.49, 6.41, 15.545], [-1.81, 2.08, 15.727], [-5.095, 11.059, 15.682], [-7.866, 5.086, 15.548], [-2.328, 9.625, 15.685], [-0.664, 4.814, 15.728], [-4.267, 8.847, 14.329], [-2.608, 4.231, 14.316], [2.984, 8.839, 14.278], [0.133, 2.661, 14.314], [-3.154, 11.834, 14.331], [-1.524, 7.243, 14.277], [-6.508, 8.058, 13.364], [-4.845, 3.426, 13.365], [0.73, 8.042, 13.351], [-6.928, 5.292, 13.239], [-1.36, 9.899, 13.276], [0.285, 5.29, 13.287], [-4.424, 6.199, 13.237], [-2.757, 1.603, 13.289], [-6.06, 10.783, 13.275], [-2.893, 8.055, 12.263], [-1.239, 3.449, 12.264], [-4.531, 12.633, 12.263], [-2.063, 5.741, 12.259], [-0.413, 1.158, 12.26], [-3.711, 10.345, 12.283], [-5.225, 8.502, 11.251], [-3.576, 3.906, 11.251], [2.007, 8.502, 11.251], [1.102, 2.99, 11.251], [-2.196, 12.183, 11.251], [-0.547, 7.586, 11.251], [-5.677, 5.746, 11.127], [-0.095, 10.343, 11.127], [1.554, 5.746, 11.127], [-7.947, 4.931, 10.202], [-2.364, 9.528, 10.202], [-0.716, 4.931, 10.202], [-3.407, 6.56, 10.202], [-1.758, 1.964, 10.202], [-5.056, 11.157, 10.202], [1.962, 4.611, 8.844], [-5.27, 4.611, 8.844], [0.313, 9.207, 8.844], [-6.084, 6.881, 8.844], [-0.501, 11.478, 8.844], [1.148, 6.881, 8.844], [-4.359, 8.813, 8.858], [-2.71, 4.216, 8.858], [2.873, 8.813, 8.858], [0.236, 2.679, 8.858], [-3.062, 11.872, 8.858], [-1.412, 7.275, 8.858], [-3.453, 6.544, 7.512], [-1.804, 1.947, 7.512], [-5.102, 11.14, 7.512], [-7.901, 4.948, 7.512], [-2.318, 9.545, 7.512], [-0.669, 4.948, 7.512], [-5.676, 5.746, 6.442], [-0.094, 10.343, 6.442], [1.555, 5.746, 6.442], [1.115, 2.994, 6.526], [-2.183, 12.187, 6.526], [-0.534, 7.591, 6.526], [-5.237, 8.498, 6.526], [-3.588, 3.901, 6.526], [1.994, 8.498, 6.526], [-2.061, 5.746, 5.5], [-0.412, 1.149, 5.5], [-3.71, 10.343, 5.5], [-2.886, 8.044, 5.5], [-1.237, 3.448, 5.5], [-4.535, 12.641, 5.5], [-8.407, 13.93, 20.208], [-8.778, 16.532, 20.132], [-5.512, 13.293, 19.784], [-5.983, 15.928, 20.058], [-6.385, 18.538, 20.058], [-6.859, 21.173, 19.795], [-11.257, 14.57, 20.158], [-2.694, 12.638, 20.104], [-3.15, 15.344, 20.122], [-3.585, 17.935, 20.131], [-7.894, 11.343, 20.211], [-9.221, 19.121, 20.123], [-0.792, 17.233, 20.103], [-5.041, 10.706, 20.157], [-9.595, 12.946, 22.336], [-9.988, 15.581, 22.364], [-6.713, 12.324, 22.337], [-7.15, 14.93, 22.332], [-7.586, 17.564, 22.326], [-8.014, 20.192, 22.285], [-3.502, 9.008, 22.345], [-3.923, 11.663, 22.346], [-4.359, 14.271, 22.284], [-4.788, 16.899, 22.325], [-5.223, 19.532, 22.332], [-1.536, 13.618, 22.354], [-1.958, 16.247, 22.353], [-2.383, 18.883, 22.365], [-8.368, 13.947, 24.564], [-8.794, 16.574, 24.564], [-5.55, 13.29, 24.564], [-5.976, 15.917, 24.564], [-6.402, 18.544, 24.564], [-6.827, 21.171, 24.564], [-11.186, 14.604, 24.564], [-2.732, 12.634, 24.564], [-3.158, 15.26, 24.564], [-3.583, 17.887, 24.564], [-7.942, 11.32, 24.564], [-9.22, 19.201, 24.564], [-0.765, 17.23, 24.564], [-5.124, 10.664, 24.564], [-9.564, 12.962, 26.8], [-9.99, 15.589, 26.8], [-6.746, 12.305, 26.8], [-7.172, 14.932, 26.8], [-7.598, 17.559, 26.8], [-8.024, 20.186, 26.8], [-3.502, 9.022, 26.8], [-3.928, 11.649, 26.8], [-4.354, 14.275, 26.8], [-4.78, 16.902, 26.8], [-5.205, 19.529, 26.8], [-1.536, 13.619, 26.8], [-1.961, 16.246, 26.8], [-2.387, 18.872, 26.8]]}, "structure_relaxed_by_DFT": {"cell_angstrom": [[3.933, 9.194, 0.0], [-8.88, 4.597, 0.0], [0.0, 0.0, 32.3]], "elements": ["Mo", "Mo", "Mo", "Mo", "Mo", "Mo", "Si", "Si", "Si", "Mo", "Mo", "Mo", "Mo", "Mo", "Mo", "Mo", "Mo", "Mo", "Mo", "Mo", "Mo", "Si", "Si", "Si", "Si", "Si", "Si", "Mo", "Mo", "Mo", "Mo", "Mo", "Mo", "Si", "Si", "Si", "Mo", "Mo", "Mo", "Mo", "Mo", "Mo", "Si", "Si", "Si", "Si", "Si", "Si", "Mo", "Mo", "Mo", "Mo", "Mo", "Mo", "Si", "Si", "Si", "Mo", "Mo", "Mo", "Mo", "Mo", "Mo", "Mo", "Mo", "Mo", "Mo", "Mo", "Mo", "Si", "Si", "Si", "Si", "Si", "Si", "Mo", "Mo", "Mo", "Mo", "Mo", "Mo", "Si", "Si", "Si", "Mo", "Mo", "Mo", "Mo", "Mo", "Mo", "Si", "Si", "Si", "Si", "Si", "Si", "W", "W", "W", "W", "W", "W", "W", "W", "W", "W", "W", "W", "W", "W", "W", "W", "W", "W", "W", "W", "W", "W", "W", "W", "W", "W", "W", "W", "W", "W", "W", "W", "W", "W", "W", "W", "W", "W", "W", "W", "W", "W", "W", "W", "W", "W", "W", "W", "W", "W", "W", "W", "W", "W", "W", "W"], "positions_angstrom": [[-4.319, 6.36, 17.82], [-2.513, 1.413, 17.932], [-6.248, 10.827, 17.911], [-7.044, 5.124, 17.819], [-1.174, 9.862, 17.912], [0.039, 5.484, 17.929], [-6.397, 7.982, 17.988], [-4.959, 3.506, 17.988], [0.728, 8.045, 17.959], [0.097, 2.588, 17.424], [-3.478, 11.641, 17.621], [-1.621, 7.3, 16.916], [-3.945, 9.04, 17.619], [-2.581, 4.326, 17.405], [3.079, 8.794, 16.918], [-6.063, 6.927, 15.636], [-4.421, 2.311, 15.678], [1.106, 6.896, 15.606], [-6.933, 9.182, 15.679], [-5.294, 4.564, 15.634], [0.354, 9.194, 15.606], [-3.51, 6.422, 15.54], [-1.823, 2.053, 15.673], [-5.112, 11.052, 15.666], [-7.845, 5.067, 15.537], [-2.31, 9.635, 15.666], [-0.651, 4.848, 15.668], [-4.258, 8.848, 14.33], [-2.61, 4.248, 14.307], [2.987, 8.84, 14.28], [0.135, 2.648, 14.308], [-3.164, 11.838, 14.33], [-1.529, 7.25, 14.281], [-6.509, 8.065, 13.371], [-4.846, 3.426, 13.371], [0.73, 8.045, 13.34], [-6.952, 5.29, 13.227], [-1.379, 9.891, 13.271], [0.268, 5.289, 13.271], [-4.402, 6.202, 13.229], [-2.742, 1.607, 13.271], [-6.042, 10.794, 13.271], [-2.895, 8.053, 12.263], [-1.237, 3.448, 12.264], [-4.526, 12.632, 12.263], [-2.061, 5.741, 12.254], [-0.413, 1.154, 12.254], [-3.71, 10.343, 12.283], [-5.225, 8.502, 11.251], [-3.576, 3.906, 11.251], [2.007, 8.502, 11.251], [1.102, 2.99, 11.251], [-2.196, 12.183, 11.251], [-0.547, 7.586, 11.251], [-5.677, 5.746, 11.127], [-0.095, 10.343, 11.127], [1.554, 5.746, 11.127], [-7.947, 4.931, 10.202], [-2.364, 9.528, 10.202], [-0.716, 4.931, 10.202], [-3.407, 6.56, 10.202], [-1.758, 1.964, 10.202], [-5.056, 11.157, 10.202], [1.962, 4.611, 8.844], [-5.27, 4.611, 8.844], [0.313, 9.207, 8.844], [-6.084, 6.881, 8.844], [-0.501, 11.478, 8.844], [1.148, 6.881, 8.844], [-4.359, 8.813, 8.858], [-2.71, 4.216, 8.858], [2.873, 8.813, 8.858], [0.236, 2.679, 8.858], [-3.062, 11.872, 8.858], [-1.412, 7.275, 8.858], [-3.453, 6.544, 7.512], [-1.804, 1.947, 7.512], [-5.102, 11.14, 7.512], [-7.901, 4.948, 7.512], [-2.318, 9.545, 7.512], [-0.669, 4.948, 7.512], [-5.676, 5.746, 6.442], [-0.094, 10.343, 6.442], [1.555, 5.746, 6.442], [1.115, 2.994, 6.526], [-2.183, 12.187, 6.526], [-0.534, 7.591, 6.526], [-5.237, 8.498, 6.526], [-3.588, 3.901, 6.526], [1.994, 8.498, 6.526], [-2.061, 5.746, 5.5], [-0.412, 1.149, 5.5], [-3.71, 10.343, 5.5], [-2.886, 8.044, 5.5], [-1.237, 3.448, 5.5], [-4.535, 12.641, 5.5], [-8.401, 13.94, 20.171], [-8.762, 16.538, 20.108], [-5.505, 13.305, 19.799], [-5.97, 15.928, 20.038], [-6.393, 18.534, 20.033], [-6.861, 21.162, 19.793], [-11.256, 14.572, 20.133], [-2.7, 12.624, 20.09], [-3.145, 15.33, 20.105], [-3.606, 17.93, 20.109], [-7.901, 11.336, 20.17], [-9.216, 19.139, 20.107], [-0.784, 17.247, 20.09], [-5.045, 10.702, 20.132], [-9.588, 12.954, 22.291], [-9.984, 15.58, 22.319], [-6.712, 12.32, 22.291], [-7.143, 14.934, 22.289], [-7.577, 17.56, 22.292], [-8.009, 20.188, 22.246], [-3.497, 9.01, 22.301], [-3.923, 11.668, 22.3], [-4.356, 14.279, 22.246], [-4.788, 16.908, 22.293], [-5.224, 19.533, 22.288], [-1.534, 13.62, 22.314], [-1.951, 16.251, 22.314], [-2.383, 18.888, 22.319], [-8.363, 13.95, 24.521], [-8.789, 16.577, 24.521], [-5.545, 13.294, 24.521], [-5.97, 15.92, 24.521], [-6.396, 18.547, 24.521], [-6.822, 21.174, 24.521], [-11.181, 14.607, 24.521], [-2.726, 12.637, 24.521], [-3.152, 15.264, 24.521], [-3.578, 17.89, 24.521], [-7.937, 11.324, 24.521], [-9.214, 19.204, 24.521], [-0.76, 17.234, 24.521], [-5.119, 10.667, 24.521], [-9.559, 12.965, 26.756], [-9.985, 15.592, 26.756], [-6.741, 12.309, 26.756], [-7.167, 14.935, 26.756], [-7.592, 17.562, 26.756], [-8.018, 20.189, 26.756], [-3.497, 9.025, 26.756], [-3.923, 11.652, 26.756], [-4.348, 14.279, 26.756], [-4.774, 16.905, 26.756], [-5.2, 19.532, 26.756], [-1.53, 13.622, 26.756], [-1.956, 16.249, 26.756], [-2.382, 18.875, 26.756]]}, "run_times": ["search of a film's placings with PET-MAD (152 atoms): 106 s on 16 vCPUs (Intel Xeon).", "r²SCAN+rVV10 relaxation of a slab, 5 runs (56 to 152 atoms): 24 to 1,093 s each on 16 vCPUs (AMD EPYC, Intel Xeon)."]}